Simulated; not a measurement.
{"formula": "Zr4W3", "space_group": "P6/mmm", "property": "optical response and colour of a metal", "method": {"name": "r²SCAN", "program": "dft", "known_error": "In our tests on 21 metals, its reflectance near 633 nm missed the measured one by 4 percentage points in the median, but by 19 to 28 in copper, TiN and AuAl₂, and in an earlier test by 38 in VN."}, "notes": ["The spectrum is that of independent particles, without local fields or spin–orbit coupling. The free electrons' damping isn't calculated, but taken as 0.1 eV. The transitions between bands are smeared by 0.1 eV, and their lifetimes, which would smooth peaks and dips, are left out.", "A reflectance is a flat surface's at normal incidence, and the colour is that of its mirror reflection in daylight. They and ε are means over polarisations. The film is free-standing and has that mean ε, and the sunlight is AM1.5G. The sphere is far smaller than the wavelength, and a value for a range is a mean over photon energy.", "The lowest plasmon is taken as the first energy at which ε₁ rises through zero with an ε₂ under 2, or under 5 if that zero is sharp. The strongest peak of energy loss can lie far higher. Over 8 eV ε₁ often grazes zero, so the plasmon can be many eV wide, and another zero could have counted. Its energy hasn't been tested against measurement."], "values": {"unscreened_plasma_energy_of_free_electrons_eV": 4.11, "least_unscreened_plasma_energy_over_polarisations_eV": 3.55, "polarisation_of_plasmon_and_onset": "across c", "lowest_plasmon_eV": 9.73, "interband_onset_eV": null, "reflectance_percent": {"450 nm": 60, "550 nm": 62, "633 nm": 61, "650 nm": 61}, "permittivity_at_633_nm": {"ε1": -0.98, "ε2": 32}, "interband_ε2": {"0.5 eV": 72, "0.75 eV": 47, "1 eV": 45, "1.25 eV": 49, "1.5 eV": 38, "2 eV": 31, "3 eV": 17, "5 eV": 11}, "plasmonic_quality_−ε1/ε2_at_633_nm": 0.03, "colour_CIELAB": {"L*": 83, "a*": -1, "b*": 1, "C*": 2}, "sunlight_absorbed_by_an_opaque_piece_percent": 37, "daylight_through_a_10_nm_film_percent": 14, "width_of_hyperbolic_range_eV": 0.0, "absorption_of_a_small_sphere_in_water_um2_per_um3": {"400 to 700 nm": 11, "700 to 1350 nm": 3.6}, "mean_interband_ε2_from_800_to_2500_nm": 48}, "structure": {"cell": {"a": 5.308, "c": 5.65}, "sites": [["Zr", "2c", "1/3", "2/3", 0], ["Zr", "2e", 0, 0, 0.2353], ["W", "3g", 0.5, 0, 0.5]], "relaxed_in": "r²SCAN", "starting_structure": "a calculated one from the Alexandria database"}, "ground_state": {"method": "r²SCAN", "program": "dft", "energy_above_hull_meV_per_atom": 114, "magnetic_order": "none"}, "notes_on_the_results": {"notes": ["The free electrons' plasma energy is 4.11 eV (4.4 across c and 3.6 along c). The plasmon is given for light polarised across c, where the crystal conducts best. That polarisation's ε₁ first rises through zero at 0.90 eV, but with an ε₂ of 51 that is too damped to count as a plasmon. The lowest zero that is sharp, or has little loss, is the plasmon at 9.73 eV.", "For light polarised across c, the ε₂ of the transitions between bands is already over 1 at 0.3 eV, the lowest energy that is looked at, so no onset is given. A clear window, in which it stays under 1 just above the plasmon, is looked for only where the plasmon lies under 5 eV.", "At 633 nm, by axis, ε is −2.9 + 35i across c and 2.9 + 26i along c. Depending on the polarisation, it reflects 64% across c and 56% along c, a contrast of 8 points.", "The absorption of a small sphere of it in water has no strong, clear peak between 0.5 and 5 eV, but rises to 48 μm² per μm³ by 5 eV. The sphere's plasmon needs ε₁ near −3.5 and a small ε₂.", "From 1.68 eV to 2.44 eV, ε₁ is negative for one polarisation and positive for another, and that is the widest of several such stretches. But to count as hyperbolic it has to be larger in size than ε₂ in both, and no such range is 0.05 eV wide. Within that stretch it comes nearest at 2.20 eV, where ε is −7.8 + 32i across c and 5.0 + 24i along c."]}, "run_times": {"this_property": ["r²SCAN single point with independent-particle optics (7 atoms, 8×8×8 k-mesh, 123 bands, k·p interpolation between the k-points): 83 s on 4 vCPUs (Intel Xeon)."]}}